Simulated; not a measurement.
{"formula": "Ba4Ga2O7", "space_group": "P2_1/c", "property": "point defect", "of": {"defect": "interstitial Ba"}, "method": {"name": "r²SCAN supercell at one k-point, searched from several starting structures in PBEsol, relaxed in VASP, given its energies by single points in our DFT code, corrected for its size, and set against HSE06's band edges", "program": "VASP 6.6.1 for the supercells' structures, with our DFT code for their energies, our DFT code for the band edges and the permittivity, and pydefect 0.10.1 for the correction", "known_error": "This sort of defect wasn't checked systematically, but donors' levels deeper than 0.1 eV were 0.4 eV from measured ones on average, and anion vacancies' 0.6 eV; formation energies were 0.5 eV off for Schottky and Frenkel pairs, nearly all in halides, and a like calculation of neutral oxygen vacancies was 0.8 eV off. All those tests but the oxygen vacancies' had VASP's energies for the supercells, and not our DFT code's. The cells weren't relaxed again in our DFT code, which would usually change the energies only slightly."}, "notes": ["Charges from +2 to 0 were calculated, in a supercell of 156 atoms whose images lie 12.9 Å apart. There, at one mean-value k-point, away from Γ, VASP relaxed seven defect structures with PBEsol, and then, with r²SCAN, the best at each charge that the defect held. A relaxation stops, often at its first step in the second functional, once it is predicted to gain under 4 meV more in the first or 8 meV in the second, and that gain is counted. One that runs out of steps may have up to 50 meV left. The size correction (after Kumagai and Oba) uses a static permittivity taken as 22 to 23 by axis. In our DFT code's perturbation theory with r²SCAN a polar vibration is too near zero in frequency to fix the permittivity, and that vibration is taken as real and very soft.", "Only its likeliest places were calculated, so a lower one may have been missed. Only the nearest neighbours are listed, so longer bonds may be left out. HSE06 often makes so wide a gap too narrow, by a few tenths of an eV or, in the widest, by over 2 eV, so levels may lie further from one edge or both than is given, and one just inside the true gap may be missed. The edges' error also passes into the formation energies of charged states, and of those with a shallow or localised carrier.", "The remaining notes are on the crystal's structure and ground state.", "The gap in r²SCAN is typically 20 to 30% too narrow, by our tests."], "caution": "Some of these results are doubtful; see the notes after them.", "structure": {"cell": {"a": 17.72, "b": 10.683, "c": 7.293, "beta": 98.77}, "sites": [["Ba", "4e", 0.0773, 0.0841, 0.6754], ["Ba", "4e", 0.0964, 0.7144, 0.5066], ["Ba", "4e", 0.2452, 0.2142, 0.9566], ["Ba", "4e", 0.2503, 0.5452, 0.7945], ["Ba", "4e", 0.4043, 0.7365, 0.5486], ["Ba", "4e", 0.4194, 0.1044, 0.6696], ["Ga", "4e", 0.0661, 0.0737, 0.2036], ["Ga", "4e", 0.2652, 0.5599, 0.299], ["Ga", "4e", 0.4106, 0.071, 0.187], ["O", "2a", 0, 0, 0], ["O", "4e", 0.0064, 0.6559, 0.1816], ["O", "4e", 0.1001, 0.5682, 0.8381], ["O", "4e", 0.1418, 0.1848, 0.1793], ["O", "4e", 0.1827, 0.5344, 0.4186], ["O", "4e", 0.2609, 0.0613, 0.6176], ["O", "4e", 0.2842, 0.7196, 0.2319], ["O", "4e", 0.3445, 0.1773, 0.2837], ["O", "4e", 0.3524, 0.0023, 0.9682], ["O", "4e", 0.4254, 0.5638, 0.8481], ["O", "4e", 0.4946, 0.1603, 0.1497]], "relaxed_in": "r²SCAN", "starting_structure": "a measured one from the Crystallography Open Database"}, "values": {"host_band_gap_eV": 5.04, "stable_charges": [2, 0], "further_charges_may_be_stable": true, "transition_levels": [{"charges": "+2/0", "above_valence_band_eV": 3.98, "below_conduction_band_eV": 1.07}], "formation_energy_with_fermi_level_at_valence_band_top_eV": {"+2": -3.64, "0": 4.32}, "formation_energy_with_fermi_level_in_mid_gap_eV": 1.41, "growth_for_these_energies": {"favours_the_defect": "most", "chemical_potentials_from_elements_at_0_K_eV": {"Ba": -1.53}, "in_equilibrium_with": ["solid BaO from the Materials Project", "solid BaGa₄ from the Materials Project"]}, "opposite_growth": {"chemical_potentials_from_elements_at_0_K_eV": {"Ba": -4.63}, "in_equilibrium_with": ["O₂ gas at 1000 K and 1 bar", "solid Ba₃Ga₄O₉ from the Materials Project"], "adds_to_formation_energy_eV": 3.11}}, "ground_state": {"method": "r²SCAN", "program": "our DFT code", "energy_above_hull_meV_per_atom": 0, "magnetic_order": "none"}, "notes_on_the_results": {"notes": ["Aligned by the mean electrostatic potential, HSE06's valence-band top lies 0.75 eV below r²SCAN's, and its conduction-band bottom 0.23 eV above r²SCAN's, whose gap is 4.07 eV with the supercell's settings. Unless it is said below, a deep level stays put while those edges move, so its depth changes by that edge's shift.", "The formation energies and levels are from single points in our DFT code with r²SCAN, at the same k-point, on the structures that VASP relaxed: the perfect cell's and the defect's at charges of +2, +1 and 0, and also as the trapped electron distorts it. The elements' energies are our DFT code's too, as the chemical potentials are. The structures, the spins, the orbitals that decide which states count and the relaxation that follows a capture are VASP's. So are r²SCAN's own gap and band edges above.", "The level (+2/0) takes more than one electron at once, but there the charge +1 lies 0.07 eV higher with its electron self-trapped (and its self-interaction taken out), so near that a negative U isn't shown.", "At a charge of +2, it has 5 O at 2.48 to 2.75 Å, 1 Ga at 2.90 Å and 1 Ba at 2.99 Å, and one Ba atom has moved 1.4 Å away from it. At a charge of 0, it has 6 O at 2.39 to 2.88 Å, and one Ba atom has moved 1.6 Å away from it.", "From its element at 0 K, whatever else that would form, it costs 1.53 eV less.", "The following capture's numbers are only for information, and aren't settled, since one of its two states is never stable. At a charge of +1 the defect can capture a hole from the valence-band top, which frees 4.05 eV. The atoms then move, by 9.9 amu^½ Å in mass-weighted distance, and give 1.79 eV to phonons, so the emission peaks at 2.26 eV. Of that relaxation, 0.28 eV is the correction for the cell's size, mostly for the ions' polarisation beyond it. The motion and its forces are only those within the cell. By the forces that set off that motion, the phonons' mean energy is 44 meV, and so the Huang–Rhys factor is 40. That makes the band 0.66 eV wide at half its height in the cold, and 0.80 eV at 300 K. The two states' parabolas cross 0.72 eV up, which is the classical barrier to capture without light. Any error in HSE06's gap passes into these energies. This capture is at the level (+2/+1), 4.05 eV above the valence-band top and 1.00 eV below the conduction-band bottom. That isn't among the levels above, since the state at a charge of +1 misses being stable by 0.07 eV where it comes nearest. In that state the electron traps itself. 34% of its orbital is on one Ga, with 16% on one Ba and 30% in all on three O nearby. The Ga's 4 bonds to O, of 1.80 to 1.98 Å, lengthen by between 0.03 and 0.84 Å. The Ga moves 0.33 Å relative to those neighbours.", "No run was made at a negative charge, since the search stops where PBEsol shows no level of the defect's own for more electrons, so such a state isn't ruled out.", "With the Fermi level at the valence-band top, the formation energy is 0.41 eV at a charge of +1. By these runs that charge is never stable.", "O₂ is taken as no richer than at 1000 K and 1 bar, and all else is at 0 K. With the Fermi level less than 1.82 eV above the valence-band top its energy is below zero, so it would form until it had pushed the Fermi level back."]}, "run_times": {"this_property": ["Our DFT code, r²SCAN single point, 6 runs: from 63 s (78 atoms, 12 k-points) to 12 min (157 atoms, 1 k-point, spin-polarised, charged cell) on 4 vCPUs (Intel Xeon), summing to 28 min.", "Our DFT code, HSE06 single point with band energies (78 atoms, 4 k-points, bands at 1 k-point): 11 min on 32 vCPUs (AMD EPYC).", "Our DFT code, r²SCAN single point with band energies (78 atoms, 16 k-points, bands at 4 k-points): 1.9 min on 16 vCPUs (Intel Xeon).", "Our DFT code, r²SCAN single point with band energies (78 atoms, 16 k-points, bands at 12 k-points): 8.7 min on 4 vCPUs (Intel Xeon).", "Our DFT code, r²SCAN DFPT Γ-point phonons, permittivity and Born charges with their ground state (78 atoms, 12 k-points, further k-points of its own for the field's response): 18 min on 16 vCPUs (AMD EPYC).", "pydefect, finite-size charge corrections, 16 runs: 2 to 10 s each on 4 vCPUs, summing to 58 s.", "Its runs, timed or not, include those on the perfect crystal, and any on an element, but not those behind its hull of competing phases."]}}